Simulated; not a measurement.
{"formula": "IrGa2Sn", "space_group": "Cmcm", "property": "orbital make-up of the electronic states", "method": {"name": "r²SCAN, with Löwdin's projections of the states", "program": "our DFT code", "known_error": "In our tests on 61 crystals, our DFT code and VASP agreed within 0.05 eV on a centre and 1 point on a share nine times in ten, but another choice of orbitals often changes a share by 10 to 60% of itself, and typically moves a centre by 0.1 eV, or by 0.3 for an early metal's d and 0.7 for a metal's p."}, "notes": ["Our DFT code projects the states on free atoms' orbitals, made orthogonal by Löwdin's method, and our own script averages over energy, so counts and shares are approximate.", "A shell's centre is the mean energy of the middle 80% of its filled states, over all its element's atoms, and its marks are the means around their 10% and 90% points. Its count includes its share of the bonds, so a formally empty shell has one too.", "Energies are from the Fermi level, and states are counted down to −12 eV, or −17 for Ga 4s, Ga 4p, Sn 5s and Sn 5p. A shell may have gaps between its marks, so its centre is a mean and needn't be a level. Weight in a distant band can pull a mark far out, and the centre too.", "Densities of states are of both spins, and are converged to about 5%, except beside narrow peaks and in dips. Those at the Fermi level are averaged over about 0.1 eV, so beside a steep edge they take in its tail.", "The rest of the states lies in shells that aren't named, such as most elements' outer s, or in no orbital, as between the atoms. Most metals' empty p shells aren't projected on, so their neighbours' counts and shares take in part of that weight.", "These states are calculated without spin–orbit coupling, which would split Ir 5d and Sn 5p.", "The remaining notes are on the crystal's structure and ground state.", "r²SCAN puts grey tin, the reference for Sn, about 0.1 eV per atom too far below white tin, the metal (against the real difference in Mehl et al., arXiv:2010.07168). So a metal's formation energy can be about 0.1 eV too high for each Sn atom, as our fit to measured intermetallics also finds, with a wide scatter. That changes its energy above the hull only where elemental Sn is a competing phase."], "structure": {"cell": {"a": 3.793, "b": 9.069, "c": 8.246}, "sites": [["Ir", "4c", 0, 0.2179, 0.25], ["Ga", "8f", 0, 0.3596, 0.5404], ["Sn", "4c", 0, 0.9287, 0.25]], "relaxed_in": "r²SCAN", "starting_structure": "a calculated one from the Alexandria database"}, "values": {"filled_shells": {"Ir 5d": {"electrons_per_atom": 8.1, "centre_eV": -3.23, "lower_mark_eV": -5.6, "upper_mark_eV": -1.3}, "Ga 4s": {"electrons_per_atom": 1.1, "centre_eV": -6.57, "lower_mark_eV": -10.3, "upper_mark_eV": -2.3}, "Ga 4p": {"electrons_per_atom": 2.1, "centre_eV": -4.14, "lower_mark_eV": -9.4, "upper_mark_eV": -0.7}, "Sn 5s": {"electrons_per_atom": 1.4, "centre_eV": -7.44, "lower_mark_eV": -10.8, "upper_mark_eV": -1.8}, "Sn 5p": {"electrons_per_atom": 2.2, "centre_eV": -4.46, "lower_mark_eV": -8.8, "upper_mark_eV": -1.2}}, "states_at_the_fermi_level_per_eV_per_atom": 0.29, "mean_states_per_eV_per_atom_in_ranges_from_the_fermi_level": {"−1.5 to 0 eV": 0.44, "−0.3 to 0 eV": 0.37, "0 to 0.3 eV": 0.23, "0 to 1.5 eV": 0.32}, "shares_at_the_fermi_level_percent": {"Ga 4p": 40, "Ir 5d": 23, "Sn 5p": 17, "Ga 4s": 7, "Sn 5s": 6, "the rest": 7}, "states_at_the_fermi_level_per_eV_per_atom_of_its_element": {"Ir 5d": 0.27, "Ga 4s": 0.039, "Ga 4p": 0.23, "Sn 5s": 0.072, "Sn 5p": 0.2}}, "ground_state": {"method": "r²SCAN", "program": "our DFT code", "energy_above_hull_meV_per_atom": 115, "magnetic_order": "none"}, "notes_on_the_results": {"notes": ["Within 1.5 eV of the Fermi level the density of states, per eV and atom and averaged over about 0.1 eV, is highest (0.62) at −1.45 eV. It stays above half of that from −1.88 to −0.03 eV, which reaches beyond those 1.5 eV. Within 1.5 eV of the Fermi level it is lowest (0.21) at +0.30 eV."]}, "run_times": {"this_property": ["Our DFT code, r²SCAN single point with density of states (8 atoms, 500 k-points, 2,888-point k-mesh for the density of states): 28 s on 16 vCPUs (AMD EPYC)."]}}